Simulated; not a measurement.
{"formula": "In2TeSe", "space_group": "P-6m2", "property": "point defect", "of": {"defect": "Se vacancy"}, "method": {"name": "DD-RSH-CAM supercell at one k-point, with the atoms held where r²SCAN+rVV10 left them after a search in PBEsol, and corrected for its size", "program": "VASP 6.6.1, with our DFT code for the band gap and the permittivities, our DFT code for the step to the valence-band top, and pydefect 0.10.1 for the correction", "known_error": "Seven anion vacancies' levels were 0.2 eV from measured ones on average. Any check of this hybrid's levels against measurement, here or in the notes, used r²SCAN's step from the supercell's highest filled level to the valence-band top. None was repeated with the hybrid's own step, which is used here. That step is calculated in our DFT code, and is taken to be the same in VASP."}, "notes": ["Those differ slightly, which adds to the error of any difference between the runs, and can by itself fail a check.", "Charges from +2 to −2 were calculated, in a supercell of 56 atoms whose images lie 11.0 Å apart. There, at one mean-value k-point, away from Γ, VASP relaxed 15 defect structures with PBEsol, and then, with r²SCAN+rVV10, the best at each charge that the defect held. A relaxation stops, often at its first step in the second functional, once it is predicted to gain under 4 meV more in the first or 8 meV in the second, and that gain is counted. One that runs out of steps may have up to 50 meV left. The size correction (after Kumagai and Oba) uses a static permittivity taken as 8.6 to 11.2 by axis. In our DFT code's perturbation theory with r²SCAN a polar vibration is too near zero in frequency to fix the permittivity, and that vibration is taken as real and very soft. That functional gives this crystal a direct gap of only 0.43 eV, so the permittivity is a rough one, from a coarse k-mesh that avoids the points of high symmetry."], "caution": "Some of these results are doubtful; see the notes after them.", "structure": {"cell": {"a": 4.169, "c": 17.249}, "sites": [["In", "2g", 0, 0, 0.0803], ["In", "2h", "1/3", "2/3", 0.419], ["Te", "2i", "2/3", "1/3", 0.1647], ["Se", "2g", 0, 0, 0.3504]], "relaxed_in": "r²SCAN+rVV10", "starting_structure": "a calculated one, made by putting other elements into a structure from the Materials Project or the Crystallography Open Database and relaxing it with the learned potential PET-OMat"}, "values": {"host_band_gap_eV": 0.91, "stable_charges": [0, -1], "transition_levels": [{"charges": "0/-1", "above_valence_band_eV": null, "below_conduction_band_eV": null}]}, "ground_state": {"method": "r²SCAN+rVV10", "program": "our DFT code", "energy_above_hull_meV_per_atom": 19, "magnetic_order": "none"}, "notes_on_the_results": {"notes": ["VASP then ran DD-RSH-CAM on five of the defect's structures and on the perfect cell, with the atoms held. Those are the states that were stable in r²SCAN or might become so, and the hybrid hasn't tested any other charge. The valence-band top is the perfect cell's highest level, moved by DD-RSH-CAM's own step from its k-point to the true top, and the gap of 0.9 eV is DD-RSH-CAM's by our DFT code. These values leave out spin–orbit coupling, which narrows the ground state's gap by 0.09 eV. The step from the perfect cell's highest filled level to the valence-band top is 0.61 eV, by two DD-RSH-CAM runs in our DFT code on r²SCAN+rVV10's structures: the perfect supercell at its one k-point, and the crystal's own cell on a k-mesh. Having only one k-point shifts that level, usually downwards through the exact exchange, and counting the step from it cancels that error. DD-RSH-CAM's share of exact exchange falls from 100% at short range to 12% at long range, which is the inverse of the crystal's electronic permittivity, and is half way between at 0.4 Å.", "As the Fermi level rises through the gap, the defect's charge goes from 0 to −1.", "At a charge of 0, its 3 nearest In (at first 2.68 Å away) move about 0.3 Å inwards. At a charge of −1, with one unpaired electron and 42% of the atoms' spin on two In, its 3 nearest In (at first 2.68 Å away) move about 0.4 Å inwards.", "The level (0/−1) lies so near the conduction-band bottom that the charge −1 may not be stable.", "Separate calculations, on this crystal or similar ones, suggest that, at a charge of 0, the vacancy may have a lower structure than this search found, in which an atom of another element has left its own site for the empty one. So the values that this is estimated to change most aren't given, and others may be off by some tenths of an eV. The other values and notes are for the structures that were found, which may persist behind a barrier that wasn't calculated.", "The remaining notes are on the crystal's structure and ground state.", "In r²SCAN+rVV10, a gap as narrow as this crystal's is often half the real one, or less."]}, "run_times": {"this_property": ["Our DFT code, r²SCAN DFPT permittivity and Born charges with their ground state (8 atoms, 243 k-points, further k-points of its own for the field's response): 10 min on 4 vCPUs (AMD EPYC 7R43).", "Our DFT code, RPA@r²SCAN dielectric matrix at one q-point with its ground state (8 atoms, 4 k-points, 1,083 empty bands, 150 eV screening cutoff): 19 s on 16 vCPUs (AMD EPYC).", "Our DFT code, DD-RSH-CAM single point (8 atoms, 98 k-points): 50 s on 16 vCPUs (AMD EPYC).", "Our DFT code, r²SCAN single point, 2 runs (8 atoms): 6 s (72 k-points) and 9 s (243 k-points) on 4 vCPUs (AMD EPYC 9R45).", "Our DFT code, r²SCAN single point with band energies, 3 runs (8 atoms): from 11 s (128 k-points, bands at 3 k-points) to 49 s (128 k-points, bands at 78 k-points) on 4 vCPUs (Intel Xeon), summing to 76 s.", "Our DFT code, HSE06 single point (8 atoms, 98 k-points): 52 s on 16 vCPUs (AMD EPYC).", "Our DFT code, r²SCAN DFPT permittivity and Born charges with their ground state (8 atoms, 54 k-points): 12 min on 4 vCPUs (Intel Xeon 6975P-C).", "Our DFT code, r²SCAN DFPT Γ-point phonons with their ground state (8 atoms, 54 k-points): 25 min on 4 vCPUs (Intel Xeon 6975P-C).", "pydefect, finite-size charge corrections, 20 runs: 2 to 4 s each on 4 vCPUs (AMD EPYC), summing to 55 s.", "Our DFT code, DD-RSH-CAM single point of the perfect supercell for the step to the valence-band top (56 atoms, 1 k-point): 20 s on 16 vCPUs (Intel Xeon).", "Our DFT code, DD-RSH-CAM single point with band edges for the step to the valence-band top (8 atoms, 98 k-points): 12 s on 16 vCPUs (Intel Xeon).", "Its runs, timed or not, include those on the perfect crystal, and the semilocal search for the defect's structures."]}}